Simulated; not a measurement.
{"formula": "Rb2SeBr2Cl4", "space_group": "I4/mmm", "property": "spin–orbit splittings at the band edges", "method": {"name": "r²SCAN with spin–orbit coupling", "program": "dft", "known_error": "In our tests on 11 semiconductors with no atom heavier than tellurium, r²SCAN's split-off energies were typically 5% under the measured ones (in Carrier and Wei, arXiv:cond-mat/0403409), while its gaps are usually too narrow, and its spin splittings have had only one test against measurement (Sakano et al., arXiv:1205.3005)."}, "notes": ["The bands, and so the gap, were made self-consistent with spin–orbit coupling, with no atom moved.", "The crystal has an inversion, which with time reversal keeps every level twofold, so no band's spins are split.", "Coordinates of k are in the reciprocal axes of the conventional cell.", "The remaining notes are on the crystal's structure and ground state.", "The gap of a halide in r²SCAN+rVV10 is typically 25 to 35% too narrow, by our tests."], "structure": {"cell": {"a": 7.175, "c": 10.055}, "sites": [["Rb", "4d", 0, 0.5, 0.25], ["Se", "2a", 0, 0, 0], ["Br", "4e", 0, 0, 0.2558], ["Cl", "8h", 0.2381, 0.2381, 0]], "relaxed_in": "r²SCAN+rVV10", "starting_structure": "a calculated one from the Alexandria database"}, "values": {"r²SCAN_gap_without_the_coupling_eV": 2.12, "r²SCAN_gap_with_the_coupling_eV": 2.09, "valence_top_at": "zone-boundary point k = (0, 0, 1)", "conduction_bottom_at": "zone-boundary point k = (0.5, 0, 0.5)", "valence_spin_splitting_meV": 0, "valence_spin_splitting_coefficient_α_eV_Å": 0, "conduction_spin_splitting_meV": 0, "conduction_spin_splitting_coefficient_α_eV_Å": 0}, "ground_state": {"method": "r²SCAN+rVV10", "program": "dft", "energy_above_hull_meV_per_atom": 4, "magnetic_order": "none"}, "notes_on_the_results": {"notes": ["Without the coupling, neither edge is a threefold level that lies clear of the other bands, so no split-off energy is given."]}, "run_times": {"this_property": ["r²SCAN single point, 2 runs (9 atoms): 6 s (75 k-points) and 8 s (144 k-points) on 4 vCPUs (AMD EPYC).", "r²SCAN single point with band energies, 2 runs (9 atoms, 75 k-points): 8 s (bands at 18 k-points) and 9 s (bands at 38 k-points) on 4 vCPUs (AMD EPYC).", "r²SCAN+SOC single point with band energies (9 atoms, 75 k-points, with a search for the band edges over many further k-points): 8 s on 16 vCPUs (AMD EPYC).", "Together these used 4.2 vCPU-minutes."]}}